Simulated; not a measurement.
{"formula": "Ba3Si2As4", "space_group": "C2/c", "property": "point defect", "of": {"defect": "As vacancy", "site": ["As", "8f", 0.2394, 0.4276, 0.2545]}, "method": {"name": "r²SCAN+rVV10 supercell at one k-point, searched from several starting structures in PBEsol, corrected for its size, and set against HSE06's band edges", "program": "VASP 6.6.1, with our DFT code for the band edges and the permittivity, and pydefect 0.10.1 for the correction", "known_error": "This sort of defect wasn't checked systematically, but donors' levels deeper than 0.1 eV were 0.4 eV from measured ones on average, and anion vacancies' 0.6 eV; formation energies were 0.5 eV off for Schottky and Frenkel pairs, nearly all in halides, and a like calculation of neutral oxygen vacancies was 0.8 eV off."}, "caution": "Some of these results are doubtful; see the notes after them.", "values": {"host_band_gap_eV": 1.32, "stable_charges": [3, 1, 0], "further_charges_may_be_stable": true, "transition_levels": [{"charges": "+3/+1", "above_valence_band_eV": 0.18, "below_conduction_band_eV": 1.14}, {"charges": "+1/0", "above_valence_band_eV": 1.31, "below_conduction_band_eV": 0.02, "kind": "shallow donor"}], "formation_energy_with_fermi_level_at_valence_band_top_eV": {"+3": 0.65, "+2": 0.85, "+1": 1.01, "0": 2.32}, "formation_energy_with_fermi_level_in_mid_gap_eV": 1.68, "growth_for_these_energies": {"favours_the_defect": "most", "chemical_potentials_from_elements_at_0_K_eV": {"As": -0.52}, "in_equilibrium_with": ["elemental Si", "solid Ba₂SiAs₂ (structure by analogy)"]}, "opposite_growth": {"chemical_potentials_from_elements_at_0_K_eV": {"As": -0.35}, "in_equilibrium_with": ["solid BaSiAs₂ from Alexandria", "solid Ba₂SiAs₄ from our own calculations"], "adds_to_formation_energy_eV": 0.17}, "capture_of_a_carrier": {"charge_before": 3, "captures": "electron", "zero_phonon_line_eV": 1.13, "relaxation_energy_eV": 0.64, "mean_phonon_energy_meV": 8, "huang_rhys_factor": 78.2, "classical_barrier_to_nonradiative_capture_eV": 0.09, "emission_peak_if_radiative_eV": 0.48, "emission_width_at_300_K_eV": 0.43}}, "structure": {"cell": {"a": 9.566, "b": 17.481, "c": 7.718, "beta": 122.58}, "sites": [["Ba", "4e", 0, 0.0565, 0.25], ["Ba", "4e", 0, 0.5659, 0.25], ["Ba", "4e", 0, 0.8097, 0.25], ["Si", "8f", 0.148, 0.3186, 0.3435], ["As", "8f", 0.2394, 0.4276, 0.2545], ["As", "8f", 0.2455, 0.198, 0.2945]], "relaxed_in": "r²SCAN+rVV10", "starting_structure": "a measured one from the Crystallography Open Database"}, "ground_state": {"method": "r²SCAN+rVV10", "program": "our DFT code", "energy_above_hull_meV_per_atom": 0, "magnetic_order": "none"}, "notes_on_the_results": {"notes": ["Charges from +3 to −1 were calculated, in a supercell of 54 atoms whose images lie 10.9 Å apart. There, at one mean-value k-point, away from Γ, VASP relaxed ten defect structures with PBEsol, and then, with r²SCAN+rVV10, the best at each charge that the defect held. A relaxation stops, often at its first step in the second functional, once it is predicted to gain under 4 meV more in the first or 8 meV in the second, and that gain is counted. One that runs out of steps may have up to 50 meV left. The size correction (after Kumagai and Oba) uses a static permittivity of 16 to 21 by axis. Of two sites it is on the one that is lowest at a charge of +1, by 0.19 eV in PBEsol. Its other charges were started only there, and on another site its levels may differ.", "Aligned by the mean electrostatic potential, HSE06's valence-band top lies 0.21 eV below r²SCAN+rVV10's, and its conduction-band bottom 0.15 eV above r²SCAN+rVV10's, whose gap is 0.97 eV with the supercell's settings. Unless it is said below, a deep level stays put while those edges move, so its depth changes by that edge's shift.", "The level (+3/+1) takes more than one electron at once, but there the charge +2 lies 0.02 eV higher, so near that a negative U isn't shown. The level (+1/0) is shallow: no deeper state of its electron was found by a search that began in PBEsol, and a hydrogen-like model with a calculated band mass of 0.4 free-electron masses binds it by roughly 0.017 eV.", "At a charge of +1, its nearest Si (at first 2.35 Å away) moves about 0.2 Å inwards. At a charge of +3, one Si atom nearby moves 1.0 Å away from the site, and then has 1 Si at 2.30 Å and 3 As at 2.32 to 2.79 Å.", "At a charge of +3 the defect can capture an electron from the conduction-band bottom, which frees 1.13 eV. The atoms then move, by 6.6 amu^½ Å in mass-weighted distance, and give 0.64 eV to phonons, so the emission peaks at 0.48 eV. Of that relaxation, 0.07 eV is the correction for the cell's size, mostly for the ions' polarisation beyond it. The motion and its forces are only those within the cell. By the forces that set off that motion, the phonons' mean energy is 8 meV, and so the Huang–Rhys factor is 78. That makes the band 0.17 eV wide at half its height in the cold, and 0.43 eV at 300 K. The two states' parabolas cross 0.09 eV up, which is the classical barrier to capture without light. Any error in HSE06's gap passes into these energies. This capture is at the level (+3/+2), 0.20 eV above the valence-band top and 1.13 eV below the conduction-band bottom. That isn't among the levels above, since the state at a charge of +2 misses being stable by 0.02 eV where it comes nearest. In that state, with one unpaired electron and 59% of the atoms' spin on one Si and three As, its nearest Si (at first 2.35 Å away) moves about 0.2 Å outwards. Stiff modes rule the phonons' mean energy, so the Huang–Rhys factor is a lower bound. In our tests in GaN, this method's emission peaks were 0.15 to 0.9 eV too low.", "That near the valence-band top, and at so high a charge, (+3/+1) may not lie in the gap at all, given the error of the correction for the cell's size. No search was made for a distortion that traps its electron on the host's atoms, and one so light is taken to stay free.", "The level (+3/+1) lies inside r²SCAN's own valence band, and would leave the gap if it moved with that edge to HSE06's. Only the nearest neighbours are listed, so longer bonds may be left out.", "The remaining notes are on the crystal's structure and ground state.", "At its size, the gap in r²SCAN+rVV10 is typically 20 to 40% too narrow, by our tests, and can be under half the real one."]}, "run_times": {"this_property": ["Our DFT code, r²SCAN single point (18 atoms, 3×3×3 k-mesh): 14 s on 4 vCPUs (AMD EPYC).", "Our DFT code, r²SCAN single point (18 atoms, 80 k-points): 10 s on 16 vCPUs (AMD EPYC).", "Our DFT code, r²SCAN single point with band energies, 4 runs (18 atoms, 3×3×3 k-mesh): from 8 s (bands at 15 k-points) to 19 s (bands at 71 k-points) on 16 vCPUs (AMD EPYC), summing to 46 s.", "Our DFT code, r²SCAN single point with band energies (18 atoms, 36 k-points, bands at 4 k-points): 11 s on 4 vCPUs (AMD EPYC 9R45).", "Our DFT code, HSE06 single point with band energies (18 atoms, 36 k-points, bands at 4 k-points): 2.5 min on 32 vCPUs (AMD EPYC).", "Our DFT code, r²SCAN DFPT Γ-point phonons, permittivity and Born charges with their ground state (18 atoms, 48 k-points, further k-points of its own for the field's response): 9 s on one H100 GPU.", "pydefect, finite-size charge corrections, 13 runs: 2 to 3 s each on 4 vCPUs (AMD EPYC), summing to 29 s.", "Its runs, timed or not, include those on the perfect crystal, and any on an element, but not those behind its hull of competing phases."]}}